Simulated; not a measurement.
{"property": "core-level binding energies and their shifts (XPS)", "surface": "bare RuAl(110)", "species": "EtNH2 (ethylamine), adsorbed whole. Its N is bonded to 1 Ru of the surface.", "structure_from": "r²SCAN+rVV10 in our DFT code relaxed it, after a search with a learned potential. It's the lowest structure found in which the adsorbate stays whole, and its reactions, which may lead lower, weren't searched for. In that functional it lies at -1.48 eV from the clean slab and the free adsorbate.", "series": ["Core levels after adsorption of ammonia and the primary amines, RNH2, on bare RuAl(110), changing the group R", "Core levels after adsorption of ethyl compounds, EtX, on bare RuAl(110), changing the head group X", "Core levels after adsorption of EtNH2 on bare silicides and aluminides, changing the compound"], "slab": "The slab was cut from the bulk crystal, with 4 atomic layers. The lowest 2 are held at the bulk's places. Here its cell has 32 Ru, 32 Al, 2 C, N and 7 H in all, on 1.00 nm², which makes 1.00 of the added species per nm².", "definition": "A binding energy is the energy that takes one electron out of that atom's core shell, with the other electrons relaxed and the nuclei held, as in the main line of an X-ray photoelectron spectrum (XPS). It counts from the Fermi level. For a shift from a gas, the clean face's work function is added. A shift is this line less the other, so that a positive one is a higher binding energy. Its initial-state part is the change in the depth of the shell's Kohn–Sham level without a hole, and its final-state part is the rest, which is negative where the hole is better screened. Satellites, multiplets and vibrations are left out.", "method": "Plane-wave PAW DFT in VASP 6.6.1, in r²SCAN, RPBE and PBEsol, all on that one structure, with a cutoff of 450 eV, real-space projectors, Gaussian smearing of 0.15 eV, a Γ-centred 3×3 mesh, and the Coulomb kernel cut off across the vacuum. The PAW files are Ru, Al_GW, C, N_GW and H. Each energy is the difference of two self-consistent total energies, with and without the hole (ΔSCF). The hole is spherical and has no spin, and the rest of the core is frozen. The runs have no spin. The electron goes to the Fermi level. Our own classical correction, for a charge and its mirror image with the calculated dipole, takes out the repulsion of the hole's periodic images. Charges are Bader's, from critic2, and count the hole's own. They're only a rough guide to a shift, since a hole makes its atom's basin swell, and the border between two atoms of one element moves easily. So a species' gain of Bader electrons overstates what the hole draws from the slab, most of all where its atom is bonded to the surface. A bond here is a distance within about 0.4 Å of the sum of two covalent radii.", "scale": "The calculation gives only differences, so each functional is made to match one measured line of each element, which no shift depends on: N 1s at 405.52 eV in NH3 gas (as given by Jana and Herbert, 2023); C 1s at 290.84 eV in CH4 gas (as given by Wang and Chong, 2025); Ru 3d5/2 at 280 eV from the Fermi level in ruthenium (as given by the X-Ray Data Booklet); Al 2p3/2 at 72.7 eV from the Fermi level in aluminium (as given by Preobrajenski et al., 2021).", "known_errors": "Our lab check was on faces of metals, clean and with atoms or small molecules. r²SCAN missed 19 measured shifts of the substrate's own top atoms by 0.07 eV on average, or 20% of their mean size (RPBE by 0.06 eV and PBEsol by 0.06 eV), and by 0.1 at most, and had the right sign in 15 of the 15 of 0.2 eV or more. It missed 34 binding energies by 0.20 eV on average, or 0.05% (RPBE by 0.26 eV and PBEsol by 0.27 eV), and by 0.7 at most. In a change of those from one species or surface to another it missed by 0.29 eV, or 23% of the changes' mean size. That met our own marks. It had no case like this one, with such a species on this sort of substrate, so these values' errors may be larger. The scale of Ru and Al is set in a metallic crystal, and carries over to other materials less well. On such scales r²SCAN's binding energies of gases were off from measurements by -0.1 to +0.1 eV for Sn, -1.2 to -0.3 eV for Ti, -1.1 to -0.3 eV for Cr, +0.3 to +0.4 eV for Fe and +0.2 to +0.9 eV for Co (at most 0.3%), and no other element was tested. A distance between such a line and another element's has that error too, and shifts between like compounds should be surer. On the molecules by which we chose the PAW files, r²SCAN's shifts differed on average from those of all-electron PySCF, whose whole core relaxes, by 0.04 eV for N (1%; 8 molecules; 0.02 eV in the final-state part alone), 0.05 eV for C (1%; 10 molecules; 0.03 eV in the final-state part alone), 0.34 eV for Ru (5%; 3 molecules; 0.07 eV in the final-state part alone) and 0.15 eV for Al (6%; 6 molecules; 0.09 eV in the final-state part alone). In tests on Al, Cu or Ru, a line moved by 0.02 eV on average and 0.07 at most with the holes twice as far apart, at the same coverage (6 holes, in PBEsol); by 0.01 eV on average and 0.02 at most with a finer k-mesh (6 holes, in PBEsol); by 0.04 eV on average and 0.14 at most with a cutoff of 600 eV and exact projectors (6 holes, in r²SCAN). At the top of a tall species the holes' distance moved one by 0.11 eV. No thicker slab of a metal was tested. No shift of a surface species from a free molecule was checked against measurements, and such a one also has the error of the face's vacuum level. The lines are for this coverage, and include the field of the species in the other cells. In three PBEsol tests outside metals, a quarter of the coverage moved a line by 0.14 to 0.37 eV, or 14 to 27% of the species' change to the vacuum level. A line also depends on its structure: bonds 0.02 Å shorter moved one molecule's Hf 4f by 0.22 eV.", "substrate": {"about": "Its own lines are of a hole in a supercell of 128 atoms of the bulk crystal, at the slab's calculated lattice. The scales' crystals have lattices of their own, so even a pure metal's line can differ a little from the one that sets its scale.", "binding_energy_eV": {"Ru 3d5/2": {"r²SCAN": 278.67, "RPBE": 278.71, "PBEsol": 278.68}, "Al 2p3/2": {"r²SCAN": 71.62, "RPBE": 71.71, "PBEsol": 71.67}}, "clean_face's_work_function_eV": {"r²SCAN": 4.75, "RPBE": 4.58, "PBEsol": 4.8}, "work_function_with_the_species_in_r²SCAN_eV": 3.65}, "lines": [{"line": "N 1s", "atom": "N1", "which_is": "N in EtNH2, bonded to 2 H and C, and to Ru of the surface", "atoms_like_it_with_itself": 1, "bond_lengths_ang": {"H": [1.02, 1.02], "C": [1.48], "surface Ru": [2.23]}, "height_over_the_clean_face's_outermost_heavy_atom_ang": 2.4, "binding_energy_eV": {"r²SCAN": 399.99, "RPBE": 400.0, "PBEsol": 400.03}, "shifts": [{"from": "free EtNH2's N bonded to 2 H and C", "eV": {"r²SCAN": -0.12, "RPBE": -0.25, "PBEsol": -0.08}, "initial-state_part_in_r²SCAN_eV": 2.81, "final-state_part_in_r²SCAN_eV": -2.93}], "in_r²SCAN": {"bader_charge_without_and_with_the_hole_e": [-1.15, -1.25], "species'_gain_of_bader_electrons_with_the_hole": 0.44, "correction_for_the_hole's_images_already_included_eV": -0.04}}, {"line": "C 1s", "atom": "C2", "which_is": "C in EtNH2, bonded to 2 H, N and C", "atoms_like_it_with_itself": 1, "bond_lengths_ang": {"H": [1.09, 1.1], "N": [1.48], "C": [1.51]}, "height_over_the_clean_face's_outermost_heavy_atom_ang": 3.2, "binding_energy_eV": {"r²SCAN": 286.28, "RPBE": 286.25, "PBEsol": 286.23}, "shifts": [{"from": "free EtNH2's C bonded to 2 H, N and C", "eV": {"r²SCAN": -0.49, "RPBE": -0.63, "PBEsol": -0.53}, "initial-state_part_in_r²SCAN_eV": 1.72, "final-state_part_in_r²SCAN_eV": -2.21}], "in_r²SCAN": {"bader_charge_without_and_with_the_hole_e": [0.33, -0.78], "species'_gain_of_bader_electrons_with_the_hole": 0.4, "correction_for_the_hole's_images_already_included_eV": -0.09}}, {"line": "C 1s", "atom": "C3", "which_is": "C in EtNH2, bonded to 3 H and C", "atoms_like_it_with_itself": 1, "bond_lengths_ang": {"H": [1.09, 1.09, 1.11], "C": [1.51]}, "height_over_the_clean_face's_outermost_heavy_atom_ang": 3.1, "binding_energy_eV": {"r²SCAN": 284.91, "RPBE": 284.92, "PBEsol": 284.86}, "shifts": [{"from": "free EtNH2's C bonded to 3 H and C", "eV": {"r²SCAN": -0.94, "RPBE": -1.08, "PBEsol": -0.97}, "initial-state_part_in_r²SCAN_eV": 1.64, "final-state_part_in_r²SCAN_eV": -2.58}], "in_r²SCAN": {"bader_charge_without_and_with_the_hole_e": [0.06, -1.11], "species'_gain_of_bader_electrons_with_the_hole": 0.37, "correction_for_the_hole's_images_already_included_eV": -0.08}}, {"line": "Ru 3d5/2", "atom": "Ru4", "which_is": "surface Ru bonded to 6 Al and 4 Ru, and to N of the species", "atoms_like_it_with_itself": 1, "bond_lengths_ang": {"Al": [2.58, 2.58, 2.58, 2.59, 2.66, 2.67], "Ru": [2.97, 3.03, 3.07, 3.07], "species N": [2.23]}, "height_over_the_clean_face's_outermost_heavy_atom_ang": 0.1, "binding_energy_eV": {"r²SCAN": 278.88, "RPBE": 278.89, "PBEsol": 278.89}, "shifts": [{"from": "the substrate's own line", "eV": {"r²SCAN": 0.21, "RPBE": 0.18, "PBEsol": 0.2}, "initial-state_part_in_r²SCAN_eV": 0.33, "final-state_part_in_r²SCAN_eV": -0.12}], "in_r²SCAN": {"bader_charge_without_and_with_the_hole_e": [-1.5, -1.37], "correction_for_the_hole's_images_already_included_eV": 0.0}}], "agreement_of_the_functionals": {"shifts_whose_sign_they_agree_on": 3, "shifts_whose_sign_they_disagree_on": 0, "other_shifts_within_0.1_eV_of_zero_in_one_or_more": 1, "their_mean_span": "0.12 eV, or 27% of the shifts' mean size"}, "clean_face's_top_atoms'_binding_energies_in_r²SCAN_eV": ["Ru bonded to 6 Al and 4 Ru, 0.0 Å deep: 278.53", "Ru bonded to 8 Al and 6 Ru, 2.1 Å deep: 278.81"], "structure": {"about": "In Å, with z along the outward normal. The atoms with lines are numbered, and the rest of the species and the slab's nearest atoms follow.", "cell_ang": [[11.907, 0.0, 0.0], [-5.954, 8.42, 0.0], [0.0, 0.0, 21.0]], "atoms": ["N1 0.00 0.00 0.00", "C2 0.99 -0.70 0.85", "C3 2.37 -0.09 0.76", "Ru4 0.02 -0.02 -2.23", "H 2.35 0.98 0.98", "H 3.05 -0.59 1.45", "H 2.80 -0.22 -0.25", "H 1.01 -1.75 0.53", "H 0.65 -0.68 1.89", "H -0.02 0.98 0.26", "H -0.93 -0.35 0.20", "Ru 2.99 -0.03 -2.38", "Al 1.50 2.09 -2.42", "Al -1.49 -2.11 -2.40", "Al 1.49 -2.14 -2.42", "Al -1.49 2.07 -2.40", "Al 1.48 -0.02 -4.45", "Al -1.47 -0.02 -4.46", "Ru -3.00 -0.02 -2.40", "Ru 0.00 -2.12 -4.48", "Ru 0.00 2.08 -4.48", "Al 4.48 -2.13 -2.39", "Al 4.47 2.08 -2.39"]}, "run_times": ["the ground state of a slab in VASP, in PBEsol and then RPBE and then r²SCAN (74 atoms): 841 s on 16 vCPUs (Intel Xeon).", "a core hole of a slab in VASP, in PBEsol and then RPBE and then r²SCAN, 4 runs (74 atoms): 781 to 1,418 s each on 16 vCPUs (AMD EPYC, Intel Xeon)."]}